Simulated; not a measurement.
{"formula": "Cs3PbZn2F9", "space_group": "P-3m1", "property": "electric field gradients and quadrupole couplings", "method": {"name": "r²SCAN", "program": "dft", "known_error": "In our tests on 74 crystals, 83 quadrupole couplings of various elements lay typically 10% from the measured ones, and within 25% four times in five, though small ones can be far off."}, "notes": ["The gradients are for atoms at rest. Vzz is the tensor's principal value of largest size. A coupling is the size of eQVzz/h, for the isotope's tabulated quadrupole moment Q (Stone, IAEA, INDC(NDS)-0833, 2021). A site's number counts its element's sites in the structure's order.", "Spin–orbit coupling is left out, which can move the gradients at and beside Pb. In our tests it moved some heavy elements' by next to nothing, and Bi's in Bi₂Se₃ by over half.", "We haven't compared a gradient at Pb with measurement, so the known error doesn't cover it.", "The remaining notes are on the crystal's structure and ground state.", "Without spin–orbit coupling, the gap in r²SCAN of a halide of Tl or Pb is typically about 10% too narrow.", "With spin–orbit coupling a gap in r²SCAN is usually too narrow, so it needn't be nearer the real one than the gap without."], "structure": {"cell": {"a": 6.202, "c": 7.662}, "sites": [["Cs", "1a", 0, 0, 0], ["Cs", "2d", "1/3", "2/3", 0.3271], ["Pb", "1b", 0, 0, 0.5], ["Zn", "2d", "1/3", "2/3", 0.851], ["F", "3e", 0.5, 0, 0], ["F", "6i", 0.1815, 0.8185, 0.6914]], "relaxed_in": "r²SCAN", "starting_structure": "a calculated one from the Alexandria database"}, "values": {"sites": {"Cs1": {"Vzz_1e21_V_per_m2": 3.68, "asymmetry": 0.0, "isotope": "133Cs", "quadrupole_coupling_size_MHz": 0.305, "highest_NQR_line_MHz": 0.065}, "Cs2": {"Vzz_1e21_V_per_m2": -0.68, "asymmetry": 0.0, "isotope": "133Cs", "quadrupole_coupling_size_MHz": 0.057, "highest_NQR_line_MHz": 0.012}, "Pb": {"Vzz_1e21_V_per_m2": -3.42, "asymmetry": 0.0}, "Zn": {"Vzz_1e21_V_per_m2": 0.37, "asymmetry": 0.0, "Vzz_axis": "along c", "isotope": "67Zn", "quadrupole_coupling_size_MHz": 1.1, "highest_NQR_line_MHz": 0.331}, "F1": {"Vzz_1e21_V_per_m2": 10.4, "asymmetry": 0.02}, "F2": {"Vzz_1e21_V_per_m2": 7.83, "asymmetry": 0.02}}}, "ground_state": {"method": "r²SCAN", "program": "dft", "energy_above_hull_meV_per_atom": 17, "magnetic_order": "none"}, "run_times": {"this_property": ["r²SCAN single point with electric field gradients (15 atoms, 144 k-points): 20 s on 4 vCPUs (Intel Xeon)."]}}